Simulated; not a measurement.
{"material": "amorphous SiO₂/largely crystalline HfO₂ with an oxide layer of 50% Be and 50% Ge", "family": "dipole layers between amorphous silica and largely crystalline hafnia", "design": {"dopant": "Be", "codopant": "Ge", "share": 50}, "added_cations_1e14_per_cm2": {"Be": 3.63, "Ge": 3.63}, "method": "Learned potentials made this structure. NEP89 quenched the two films, and PET-MAD relaxed them, and then, with every mass set to 25 u, melted the middle of the stack at 5000 K, held it at 3200 K for 4.5 ps, cooled it to 1400 K in 9 ps and then to 100 K, and relaxed it. r²SCAN at 500 eV (PAW, Γ point, dipole correction) then relaxed it for up to 12 steps, towards 0.12 eV/Å. Atoms tagged 0 stayed where the potentials put them, and those tagged 2 moved as one body. The undoped stacks' and crystalline oxides' values were calculated beforehand in the DFT code, with the same PAW files. A threshold shift is the vacuum step of a blank, which is the same stack with a layer of HfO₂, less this stack's.", "check_against_measurements": "This method missed its check: for six elements, differences between mean shifts were 0.32 V off, where 0.25 was allowed and predicting no change gives 0.44. That supports a large change's direction, and not its size. The other quantities are unchecked. No measured shift was compared for Be. No measured shift was compared for Ge.", "limits": "There is no silicon channel, gate metal or fixed charge, and the layer was put at the interface by hand. The potentials have no explicit long-range electrostatics. PET-MAD's energies favour large dipoles more than r²SCAN's do, so it probably exaggerates differences between layers. The slab's free faces can set its gap. The melt's height is fixed by an assumed volume for each oxide, which the added thickness mostly repeats.", "note": "This is one small glass. Its step scatters from glass to glass by 0.6 to 1.2 V, depending on the layer, so only the mean of many is a prediction. A state's shares are as the DFT code divides it among the atoms, and another division would give other shares.", "zero_of_the_shifts": "The blank only adds HfO₂ to HfO₂, which should shift nothing, yet its vacuum step lies 0.26 ± 0.05 V from that of the stack with no layer, for an unknown cause. So the zero of these shifts is unsure by about that much, and those from the blank were mostly more negative than the measured ones.", "threshold_shift_of_all_cells_V": {"mean": 0.158, "standard_error": 0.072, "cells": 126, "mean_from_the_stack_with_no_layer": 0.423}, "r2SCAN": {"vacuum_step_hafnia_less_silica_eV": -1.569, "slab_gap_eV": 4.109, "highest_filled_state_shares": {"O": 0.94, "Si": 0.0, "Hf": 0.04, "Be": 0.02, "Ge": 0.0}, "lowest_empty_state_shares": {"O": 0.39, "Si": 0.0, "Hf": 0.6, "Be": 0.0, "Ge": 0.01}, "threshold_shift_V": 0.801, "largest_force_left_eV_per_angstrom": 0.091, "dopants": {"Be": {"effective_coordination_number": 3.35, "oxygen_bond_angstrom": 1.588, "share_of_its_oxygens_on_Si": 0.14, "share_of_its_oxygens_on_Hf": 0.93}, "Ge": {"effective_coordination_number": 4.15, "oxygen_bond_angstrom": 1.77, "share_of_its_oxygens_on_Si": 0.31, "share_of_its_oxygens_on_Hf": 0.56}}, "Si_O_Si_bridges": 43, "oxygens_on_one_Si": 10, "O_O_bonds": 0}, "structure_from_the_learned_potentials": {"cell_angstrom": [10.5, 10.5, 29.0], "elements": "O Si Si O O Si Si O O Si O O O O O O Si Si O O O O O Si O O O O O Si O O Si Si Si O O O O O Si O Si O O Si O Si O O O O O O Si Si Si O Si O Si O O O O O Si Si Si O O O O O Hf O O O O O Hf O Hf O Hf O O O O Hf O O O O O Hf O Hf Hf O Hf O O Hf Hf O O O O Hf O O Hf O O Hf Hf O Hf Hf O Hf Hf O O O Hf O O O O Hf O Hf O O Hf Hf O O O O O O O Be O O O Be Ge O O O Be O Ge O Ge O Be Ge O O", "tags": "10001001011011011111001100001111101001110010110010011001110010110010011122221221212122121122222112222121121211221221121211111121211221122211111111111111111111111111", "positions_angstrom": [[0.986, 2.148, 11.026], [0.858, 0.258, 6.841], [0.683, 7.931, 6.493], [0.767, 7.976, 8.124], [5.355, 4.137, 12.564], [5.648, 7.048, 6.748], [1.409, 3.101, 6.906], [2.397, 5.416, 13.049], [6.904, 7.275, 5.696], [4.151, 1.071, 11.862], [9.837, 8.758, 12.547], [8.52, 2.298, 8.369], [5.374, 2.832, 14.823], [5.748, 0.801, 11.936], [2.857, 6.079, 8.213], [2.417, 8.135, 12.915], [3.009, 6.745, 12.35], [6.21, 3.922, 13.957], [8.001, 8.074, 10.799], [1.825, 8.986, 10.464], [10.346, 3.455, 6.648], [1.143, 9.414, 5.959], [4.001, 1.521, 13.417], [9.059, 9.228, 11.197], [4.306, 6.373, 6.092], [8.108, 4.556, 7.147], [7.948, 8.412, 7.78], [8.141, 2.042, 5.896], [8.121, 0.003, 11.46], [7.772, 2.714, 9.727], [9.546, 6.331, 11.803], [2.645, 6.747, 10.769], [5.419, 5.48, 11.636], [8.178, 8.204, 6.16], [6.693, 0.254, 10.765], [1.36, 10.481, 8.364], [1.685, 6.778, 5.965], [3.506, 1.988, 10.652], [6.216, 9.571, 9.751], [0.263, 6.78, 14.164], [8.206, 0.493, 6.449], [6.148, 6.028, 7.896], [8.262, 6.497, 10.841], [6.993, 0.261, 7.544], [10.067, 4.317, 13.22], [2.266, 9.418, 11.94], [1.627, 2.932, 8.493], [8.802, 3.104, 6.972], [9.959, 9.503, 9.897], [5.395, 8.51, 7.477], [6.852, 3.969, 9.398], [8.704, 3.12, 10.975], [4.717, 5.359, 10.172], [9.749, 0.4, 6.963], [2.838, 5.842, 6.619], [2.139, 2.766, 10.069], [9.56, 7.265, 13.166], [6.976, 5.808, 11.505], [6.639, 9.308, 8.212], [1.596, 1.596, 6.273], [0.901, 1.582, 12.582], [2.412, 4.269, 6.333], [4.625, 6.641, 12.46], [6.721, 1.553, 9.867], [9.667, 7.594, 5.97], [8.064, 9.692, 5.454], [3.156, 5.617, 9.757], [0.899, 9.18, 9.214], [7.376, 5.182, 8.464], [8.488, 5.971, 9.336], [3.702, 10.048, 11.657], [2.377, 4.329, 10.314], [4.528, 6.572, 21.734], [4.198, 8.322, 23.545], [3.05, 10.072, 23.119], [7.007, 4.822, 23.499], [0.67, 4.786, 19.978], [9.451, 8.325, 23.542], [7.05, 10.075, 21.54], [8.533, 0.618, 16.36], [0.386, 1.322, 22.013], [3.708, 4.441, 16.377], [5.642, 4.821, 22.021], [8.304, 8.386, 19.188], [3.052, 3.072, 23.117], [1.755, 4.827, 23.495], [1.549, 4.284, 15.279], [7.056, 6.566, 21.538], [1.769, 10.002, 16.083], [6.986, 10.05, 19.444], [4.526, 3.072, 21.726], [4.524, 10.075, 21.735], [9.777, 6.576, 21.729], [1.753, 1.322, 23.485], [9.45, 4.827, 23.546], [1.578, 9.984, 19.415], [2.274, 8.324, 18.34], [8.306, 6.572, 23.122], [5.641, 1.324, 22.024], [9.448, 1.318, 23.541], [8.304, 3.073, 23.127], [6.099, 0.155, 14.762], [1.8, 3.076, 21.533], [1.552, 3.1, 19.106], [3.219, 2.957, 14.891], [7.056, 3.073, 21.541], [3.122, 0.405, 18.67], [9.776, 3.076, 21.737], [0.622, 1.346, 19.835], [9.712, 1.182, 17.807], [9.77, 10.072, 21.724], [7.009, 8.322, 23.491], [1.274, 8.224, 16.623], [1.8, 10.069, 21.532], [1.805, 6.572, 21.533], [7.566, 3.314, 19.37], [7.019, 6.744, 19.398], [4.195, 1.327, 23.545], [4.77, 4.801, 18.033], [3.052, 6.571, 23.12], [8.506, 5.278, 19.145], [4.662, 1.512, 18.146], [1.678, 6.512, 19.331], [6.24, 6.216, 17.587], [3.517, 3.131, 18.822], [8.208, 7.194, 13.993], [0.391, 4.826, 22.018], [2.278, 6.721, 16.096], [1.757, 8.324, 23.489], [1.192, 4.815, 17.728], [0.496, 8.244, 20.026], [8.304, 10.072, 23.121], [7.006, 1.326, 23.5], [7.453, 6.575, 15.729], [5.846, 8.371, 19.89], [4.197, 4.818, 23.54], [0.39, 8.326, 22.014], [5.638, 8.323, 22.021], [8.955, 5.478, 16.376], [6.136, 3.102, 17.988], [6.046, 4.856, 19.882], [9.832, 1.566, 12.998], [1.74, 2.486, 13.588], [8.246, 1.248, 19.253], [5.672, 1.152, 19.905], [9.837, 8.322, 18.853], [10.408, 9.746, 18.157], [9.419, 3.274, 18.189], [6.312, 5.271, 14.795], [5.36, 1.329, 14.237], [9.019, 3.057, 12.685], [3.477, 5.882, 19.032], [1.354, 0.04, 12.617], [6.106, 0.042, 17.614], [2.235, 5.202, 16.382], [10.433, 7.0, 17.995], [7.055, 10.195, 16.084], [7.594, 3.163, 13.632], [9.827, 5.124, 17.849], [1.108, 1.86, 17.391], [2.147, 0.834, 16.696], [0.903, 5.131, 13.924], [7.341, 8.501, 16.271], [3.476, 1.612, 16.302]]}, "structure_after_r2SCAN": {"cell_angstrom": [10.5, 10.5, 29.0], "elements": "O Si Si O O Si Si O O Si O O O O O O Si Si O O O O O Si O O O O O Si O O Si Si Si O O O O O Si O Si O O Si O Si O O O O O O Si Si Si O Si O Si O O O O O Si Si Si O O O O O Hf O O O O O Hf O Hf O Hf O O O O Hf O O O O O Hf O Hf Hf O Hf O O Hf Hf O O O O Hf O O Hf O O Hf Hf O Hf Hf O Hf Hf O O O Hf O O O O Hf O Hf O O Hf Hf O O O O O O O Be O O O Be Ge O O O Be O Ge O Ge O Be Ge O O", "tags": "10001001011011011111001100001111101001110010110010011001110010110010011122221221212122121122222112222121121211221221121211111121211221122211111111111111111111111111", "positions_angstrom": [[0.928, 2.307, 11.03], [0.858, 0.258, 6.841], [0.683, 7.931, 6.493], [0.767, 7.976, 8.124], [5.187, 4.156, 12.47], [5.648, 7.048, 6.748], [1.409, 3.101, 6.906], [2.018, 5.286, 13.058], [6.904, 7.275, 5.696], [4.039, 0.863, 11.918], [9.649, 8.776, 12.672], [8.52, 2.298, 8.369], [5.129, 2.866, 14.831], [5.64, 0.681, 11.906], [2.857, 6.079, 8.213], [1.99, 7.979, 12.807], [2.643, 6.585, 12.318], [5.988, 3.876, 13.879], [7.969, 8.1, 10.791], [1.987, 8.96, 10.346], [10.346, 3.455, 6.648], [1.143, 9.414, 5.959], [3.866, 1.54, 13.378], [9.012, 9.239, 11.25], [4.306, 6.373, 6.092], [8.108, 4.556, 7.147], [7.948, 8.412, 7.78], [8.141, 2.042, 5.896], [8.085, 0.039, 11.4], [7.744, 2.702, 9.722], [9.378, 6.335, 11.948], [2.294, 6.474, 10.74], [5.256, 5.591, 11.683], [8.178, 8.204, 6.16], [6.635, 0.256, 10.743], [1.36, 10.481, 8.364], [1.685, 6.778, 5.965], [3.331, 1.585, 10.615], [6.185, 9.565, 9.735], [0.016, 6.754, 14.318], [8.206, 0.493, 6.449], [6.148, 6.028, 7.896], [8.14, 6.517, 10.919], [6.993, 0.261, 7.544], [9.655, 4.291, 13.466], [2.144, 9.314, 11.906], [1.627, 2.932, 8.493], [8.802, 3.104, 6.972], [10.028, 9.472, 10.024], [5.395, 8.51, 7.477], [6.852, 3.969, 9.398], [8.642, 3.116, 10.994], [4.728, 5.696, 10.152], [9.749, 0.4, 6.963], [2.838, 5.842, 6.619], [2.171, 2.647, 10.039], [9.347, 7.292, 13.297], [6.818, 5.95, 11.637], [6.639, 9.308, 8.212], [1.596, 1.596, 6.273], [0.768, 1.568, 12.5], [2.412, 4.269, 6.333], [4.258, 6.575, 12.524], [6.655, 1.576, 9.876], [9.667, 7.594, 5.97], [8.064, 9.692, 5.454], [3.163, 5.577, 9.728], [0.899, 9.18, 9.214], [7.376, 5.182, 8.464], [8.416, 5.961, 9.431], [3.65, 9.807, 12.027], [2.848, 4.081, 10.236], [4.129, 6.472, 21.771], [3.798, 8.222, 23.582], [2.65, 9.972, 23.156], [6.607, 4.722, 23.536], [0.276, 4.689, 20.012], [9.052, 8.225, 23.579], [6.65, 9.976, 21.576], [8.19, 0.525, 16.437], [-0.014, 1.222, 22.049], [3.408, 4.366, 16.43], [5.243, 4.721, 22.057], [7.941, 8.297, 19.21], [2.653, 2.972, 23.153], [1.355, 4.728, 23.532], [1.262, 4.191, 15.333], [6.656, 6.466, 21.574], [1.449, 9.899, 16.095], [6.611, 9.954, 19.483], [4.126, 2.972, 21.763], [4.124, 9.975, 21.771], [9.377, 6.476, 21.766], [1.354, 1.222, 23.522], [9.051, 4.728, 23.582], [1.22, 9.889, 19.45], [1.914, 8.233, 18.41], [7.906, 6.472, 23.159], [5.241, 1.224, 22.061], [9.049, 1.218, 23.577], [7.904, 2.973, 23.164], [5.827, 0.144, 14.802], [1.401, 2.976, 21.57], [1.191, 3.0, 19.154], [2.98, 2.922, 14.913], [6.656, 2.973, 21.578], [2.815, 0.303, 18.835], [9.377, 2.976, 21.774], [0.227, 1.246, 19.864], [9.376, 1.09, 17.87], [9.37, 9.972, 21.761], [6.61, 8.222, 23.528], [0.944, 8.127, 16.661], [1.401, 9.969, 21.569], [1.405, 6.472, 21.569], [7.189, 3.199, 19.412], [6.662, 6.654, 19.438], [3.795, 1.227, 23.582], [4.417, 4.718, 18.107], [2.653, 6.471, 23.157], [8.135, 5.173, 19.199], [4.284, 1.411, 18.192], [1.308, 6.424, 19.377], [5.896, 6.117, 17.62], [3.149, 3.04, 18.851], [8.003, 7.25, 14.134], [-0.008, 4.726, 22.055], [1.963, 6.609, 16.219], [1.357, 8.224, 23.526], [0.838, 4.685, 17.772], [0.105, 8.155, 20.063], [7.904, 9.972, 23.158], [6.607, 1.226, 23.537], [7.143, 6.51, 15.779], [5.479, 8.271, 19.927], [3.797, 4.718, 23.576], [-0.01, 8.226, 22.051], [5.239, 8.224, 22.057], [8.607, 5.38, 16.441], [5.774, 3.008, 18.033], [5.671, 4.76, 19.926], [9.706, 1.527, 12.942], [1.538, 2.379, 13.63], [7.891, 1.135, 19.303], [5.32, 1.073, 19.946], [9.479, 8.232, 18.868], [10.062, 9.633, 18.163], [9.064, 3.171, 18.251], [6.135, 5.245, 14.676], [5.145, 1.35, 14.289], [8.809, 2.983, 12.72], [3.103, 5.778, 19.104], [1.193, 0.019, 12.367], [5.738, -0.042, 17.654], [1.914, 5.088, 16.467], [10.08, 6.896, 18.037], [6.713, 10.115, 16.145], [7.295, 2.978, 13.546], [9.478, 5.017, 17.918], [0.778, 1.737, 17.433], [1.772, 0.778, 16.61], [0.574, 5.082, 14.032], [6.984, 8.424, 16.356], [3.144, 1.532, 16.308]]}, "run_times": ["melt and quench of 2 cells with the learned potential PET-MAD, 64 runs (164 atoms): 3,076 to 6,267 s each on 4 vCPUs (AMD EPYC).", "r²SCAN relaxation, 128 runs (164 atoms): 103 to 547 s each on 16 vCPUs (AMD EPYC, Intel Xeon).", "HSE06 single point, 4 runs (164 atoms): 415 to 1,285 s each on 16 vCPUs (AMD EPYC, Intel Xeon)."]}